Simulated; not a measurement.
{"formula": "ZrCrGe", "space_group": "P-62m", "property": "magnetic ground state among collinear orders", "method": {"name": "r²SCAN", "program": "dft", "known_error": "On metals of V to Ni other than oxides and halides in our tests, it told rightly whether a magnet has a net moment or is an antiferromagnet in 82 of 96, made strong magnets' net moments 14% too large on average, and gave moments to 13 of 22 that have no magnetic order. Its competing phases and elements may have used any of our builds. Put on one zero, their energies agreed within 0.13 meV per atom in nine of ten, but about one magnetic run in fifty ended in another state."}, "notes": ["The moments are spins alone, and a site's is that within a sphere whose radius is about 0.4 of its atom's shortest bond.", "A label such as Ge1 counts that element's sites, in the structure's order.", "Moments that are too large can reverse the polarisation's sign, as they do in iron.", "r²SCAN puts the magnetic metals Cr, Fe and Co too low in energy beside many of their compounds, so one that has been made can seem unstable, most of all where that element is among its competing phases.", "In our tests r²SCAN made most magnetic metals' net moments too large, a few by over half. A weak moment can be several times too large, and even a large one may not be real.", "r²SCAN's large moments on Cr made several metals' volumes over 5% too large in our tests."], "caution": "Some of these results are doubtful; see the notes after them.", "structure": {"cell": {"a": 6.842, "c": 3.763}, "sites": [["Zr", "3f", 0.411, 0, 0], ["Cr", "3g", 0.7559, 0, 0.5], ["Ge", "1a", 0, 0, 0], ["Ge", "2d", "1/3", "2/3", 0.5]], "relaxed_in": "r²SCAN", "starting_structure": "a calculated one from the Alexandria database"}, "values": {"magnetic_order": "ferromagnetic", "kind_of_order_is_decided_in_this_method": true, "net_moment_μB_per_formula_unit": 2.08, "magnetisation_T": 0.48, "site_moments_μB": {"Zr": -0.37, "Cr": 2.57, "Ge1": -0.13}, "spin_polarisation_at_fermi_level_percent": -29, "list_of_orders": [{"order": "parallel spins", "energy_meV_per_magnetic_atom": 0}, {"order": "spins opposed in 2/3 of the Cr–Cr pairs at 2.89 Å, none at 3.76 Å and 1/3 at 4.57 Å", "energy_meV_per_magnetic_atom": 60}, {"order": "spins opposed in none of the Cr–Cr pairs at 2.89 Å, all at 3.76 Å and 2/3 at 4.57 Å", "energy_meV_per_magnetic_atom": 90}, {"order": "spins opposed in none of the Cr–Cr pairs at 2.89 Å, none at 3.76 Å and 2/3 at 4.57 Å", "energy_meV_per_magnetic_atom": 91}]}, "ground_state": {"method": "r²SCAN", "program": "dft", "energy_above_hull_meV_per_atom": 59}, "notes_on_the_results": {"notes": ["By their coarse meshes of k-points, the list's energies can be several meV off.", "The polarisation is averaged over about 0.1 eV, and is negative since it favours the minority spin.", "The crystal lies 59 meV per atom above another structure of this formula, one built by analogy with a form of ZrVGe, in space group I4/mmm.", "The opposed moments on Zr are too small to count in the order's name, and over 0.5 μB they would make it ferrimagnetic.", "This is the lowest state found from 12 collinear starts. The list's distances and energies, per Cr, are from rougher runs with fewer k-points, on the structure relaxed from parallel spins. With the two compared states relaxed and with the full k-points, the best other state lies 7.9 meV per Cr higher. The list leaves out further states, from +91 up.", "The best other state, which lay at +60 meV per Cr in the rougher runs, has relaxed into a structure that differs from the ground state's by a strain of up to 5.1% and shifts of up to 0.07 Å. A start with parallel spins that is relaxed from there reaches no clearly lower form."]}}